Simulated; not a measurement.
{"material": "amorphous SiO₂/largely crystalline HfO₂ with an oxide layer of 75% P and 25% Dy", "family": "dipole layers between amorphous silica and largely crystalline hafnia", "design": {"dopant": "Dy", "codopant": "P", "share": 75}, "added_cations_1e14_per_cm2": {"Dy": 1.81, "P": 5.44}, "method": "Learned potentials made this structure. NEP89 quenched the two films, and PET-MAD relaxed them, and then, with every mass set to 25 u, melted the middle of the stack at 5000 K, held it at 3200 K for 4.5 ps, cooled it to 1400 K in 9 ps and then to 100 K, and relaxed it. r²SCAN in our DFT code at 500 eV (PAW, Γ point, dipole correction) then relaxed it for up to 12 steps, towards 0.12 eV/Å. Atoms tagged 0 stayed where the potentials put them, and those tagged 2 moved as one body. The undoped stacks' and crystalline oxides' values were calculated beforehand in our DFT code, with the same PAW files. A threshold shift is the vacuum step of a blank, which is the same stack with a layer of HfO₂, less this stack's. The learned potential is poor for open 4f shells, so it melted Y in place of Dy, and only the DFT relaxation tells the two apart. There Dy is trivalent, with its 4f electrons held in the core, so their levels are left out of the gap. In trials with P alone, no chain of bonds joined the silica to the hafnia in 3 of 16 cells. The shift of such a cell is that of two separate faces with the oxide between them, and not of a bonded gate stack.", "check_against_measurements": "This method missed its check: for six elements, differences between mean shifts were 0.32 V off, where 0.25 was allowed and predicting no change gives 0.44. That supports a large change's direction, and not its size. The other quantities are unchecked. Measured with Dy alone, in other stacks: about −0.25 V from a 1 nm cap, of which an unknown share reached the interface (Van Elshocht et al., Journal of Vacuum Science and Technology B 27, 209, 2009). No measured shift was compared for P.", "limits": "There is no silicon channel, gate metal or fixed charge, and the layer was put at the interface by hand. The potentials have no explicit long-range electrostatics. PET-MAD's energies favour large dipoles more than r²SCAN's do, so it probably exaggerates differences between layers. The slab's free faces can set its gap. The melt's height is fixed by an assumed volume for each oxide, which the added thickness mostly repeats.", "note": "This is one small glass. Its step scatters from glass to glass by 0.6 to 1.2 V, depending on the layer, so only the mean of many is a prediction. A state's shares are as our DFT code divides it among the atoms, and another division would give other shares.", "caution": "Some of these results are doubtful; see the notes after them.", "zero_of_the_shifts": "The blank only adds HfO₂ to HfO₂, which should shift nothing, yet its vacuum step lies 0.26 ± 0.05 V from that of the stack with no layer, for an unknown cause. So the zero of these shifts is unsure by about that much, and those from the blank were mostly more negative than the measured ones.", "threshold_shift_of_all_cells_V": {"mean": -0.463, "standard_error": 0.103, "cells": 126, "mean_from_the_stack_with_no_layer": -0.189}, "r2SCAN": {"vacuum_step_hafnia_less_silica_eV": 0.185, "slab_gap_eV": 3.685, "highest_filled_state_shares": {"O": 0.96, "Si": 0.0, "Hf": 0.04, "P": 0.0, "Dy": 0.0}, "lowest_empty_state_shares": {"O": 0.42, "Si": 0.03, "Hf": 0.53, "P": 0.01, "Dy": 0.02}, "threshold_shift_V": -1.811, "largest_force_left_eV_per_angstrom": 0.085, "dopants": {"Dy": {"effective_coordination_number": 4.71, "oxygen_bond_angstrom": 2.224, "share_of_its_oxygens_on_Si": 0.2, "share_of_its_oxygens_on_Hf": 0.5}, "P": {"effective_coordination_number": 3.96, "oxygen_bond_angstrom": 1.541, "share_of_its_oxygens_on_Si": 0.21, "share_of_its_oxygens_on_Hf": 0.67}}, "Si_O_Si_bridges": 43, "oxygens_on_one_Si": 10, "O_O_bonds": 0}, "structure_from_the_learned_potentials": {"cell_angstrom": [10.5, 10.5, 30.0], "elements": "O Si O O O O O O O O O O O Si Si Si O O Si Si O O O O Si Si O Si Si O Si O Si O O O O Si O Si Si O O O Si O O O O O Si O O O O O O O Si O Si O Si O O Si Si Si Si O O O O Hf O O O Hf O O O Hf O O Hf O O Hf Hf O O Hf O O O O Hf O O O O Hf Hf O Hf O Hf Hf O Hf O O O Hf O O Hf O O Hf O O O Hf Hf O Hf O O O O Hf Hf O O Hf O O O O O Hf O O O O O P O O O Dy O O P O O P P O Dy O P O P O O O O O", "tags": "10011000111011110011001000001110011011000111110101101001111000011100110012112122211122112221111112212122222121121222112122112111221221122111222111111111111111111111111111", "positions_angstrom": [[7.262, 7.99, 11.76], [8.002, 7.991, 6.038], [7.133, 3.147, 7.409], [7.856, 6.548, 9.43], [0.806, 5.253, 10.148], [8.863, 3.274, 5.501], [6.727, 7.056, 5.651], [1.797, 2.548, 8.488], [0.421, 7.241, 14.112], [0.514, 3.4, 17.354], [1.932, 7.581, 10.041], [3.029, 1.208, 6.574], [9.126, 8.816, 13.357], [8.496, 7.452, 12.702], [10.32, 5.394, 11.434], [10.24, 8.63, 14.53], [7.755, 9.486, 5.376], [6.931, 1.698, 5.152], [4.656, 4.718, 11.541], [2.461, 8.485, 11.26], [6.109, 5.636, 7.784], [7.339, 0.576, 7.512], [10.098, 2.641, 10.361], [2.779, 5.827, 8.39], [5.842, 5.8, 6.197], [6.678, 1.872, 8.279], [9.803, 2.257, 7.957], [6.895, 0.259, 5.954], [4.819, 9.0, 9.454], [3.929, 4.009, 14.908], [1.686, 6.56, 13.466], [10.271, 7.116, 8.169], [10.006, 3.238, 6.638], [1.356, 9.526, 11.74], [4.084, 3.286, 11.904], [5.298, 10.439, 5.956], [5.85, 5.087, 10.451], [8.565, 3.006, 10.734], [10.113, 4.796, 7.084], [2.876, 5.554, 6.79], [8.895, 7.682, 8.827], [7.416, 2.352, 9.728], [8.932, 4.533, 11.224], [6.258, 9.669, 9.823], [7.506, 9.239, 10.756], [1.721, 1.641, 11.986], [8.03, 8.326, 7.623], [3.38, 5.558, 10.939], [1.516, 6.285, 6.205], [9.685, 6.845, 11.732], [0.807, 0.492, 11.427], [4.183, 9.732, 8.121], [7.6, 0.068, 11.687], [0.881, 2.665, 5.989], [4.234, 6.1, 6.066], [8.879, 8.904, 9.927], [2.603, 7.508, 12.543], [3.83, 9.184, 10.738], [2.243, 6.003, 9.877], [3.01, 3.944, 6.596], [10.464, 6.344, 6.745], [6.355, 4.455, 5.382], [4.367, 0.51, 7.159], [1.036, 5.218, 12.664], [0.651, 0.519, 9.78], [6.259, 6.177, 9.29], [2.219, 2.569, 6.908], [7.271, 3.165, 5.796], [0.396, 1.978, 9.118], [5.203, 7.43, 9.323], [9.401, 7.14, 5.739], [5.075, 1.674, 8.062], [7.253, 10.095, 20.849], [9.157, 10.018, 24.42], [4.0, 10.327, 20.951], [0.418, 8.345, 21.11], [5.657, 8.554, 23.027], [7.204, 6.065, 19.552], [2.157, 0.777, 22.84], [2.158, 3.302, 23.028], [7.408, 0.811, 24.796], [5.089, 8.547, 17.567], [4.203, 3.706, 17.713], [8.727, 7.967, 19.019], [7.406, 7.436, 23.316], [3.906, 6.062, 24.788], [9.394, 8.21, 15.889], [1.959, 10.454, 16.16], [2.158, 10.019, 24.421], [3.908, 8.87, 24.848], [9.155, 0.772, 22.837], [3.626, 0.466, 18.993], [5.83, 4.489, 19.502], [7.74, 0.345, 17.336], [6.932, 8.249, 16.709], [7.43, 7.543, 21.186], [7.321, 0.944, 19.3], [3.908, 0.812, 24.791], [2.158, 8.552, 23.029], [9.294, 10.499, 19.418], [5.658, 6.028, 22.835], [2.345, 9.026, 20.836], [3.907, 2.187, 23.321], [9.157, 3.297, 23.032], [5.658, 4.771, 24.417], [7.404, 3.622, 24.847], [3.906, 7.438, 23.318], [2.531, 3.404, 16.578], [7.406, 8.87, 24.843], [7.787, 6.494, 15.903], [5.737, 7.538, 19.222], [0.409, 3.619, 24.847], [3.876, 10.18, 16.917], [5.658, 10.02, 24.42], [9.159, 8.549, 23.029], [0.405, 6.06, 24.797], [8.987, 8.912, 20.796], [5.636, 10.186, 18.914], [9.161, 6.021, 22.836], [0.372, 1.415, 18.816], [2.152, 6.026, 22.838], [3.908, 3.621, 24.846], [10.372, 2.656, 20.638], [8.925, 9.276, 17.523], [0.407, 7.432, 23.322], [7.767, 2.344, 20.895], [5.517, 8.92, 20.766], [1.655, 0.352, 19.915], [0.408, 8.868, 24.848], [7.407, 6.063, 24.788], [2.435, 1.723, 15.278], [2.157, 4.77, 24.42], [7.406, 2.184, 23.322], [8.66, 4.625, 20.227], [8.897, 2.475, 18.786], [0.408, 2.184, 23.321], [5.657, 3.304, 23.026], [2.254, 5.534, 16.973], [6.392, 2.521, 17.951], [2.281, 1.679, 17.863], [5.66, 0.778, 22.839], [9.158, 4.769, 24.42], [0.405, 0.809, 24.792], [0.237, 10.482, 17.309], [1.009, 3.928, 15.08], [5.236, 5.207, 13.063], [2.705, 6.294, 14.699], [5.273, 3.302, 18.724], [4.154, 7.118, 16.553], [8.189, 2.366, 12.206], [8.02, 6.504, 13.88], [7.37, 1.986, 15.826], [8.04, 0.754, 14.085], [6.055, 5.434, 15.416], [8.451, 0.902, 12.66], [9.91, 0.599, 12.317], [3.232, 8.896, 18.993], [2.681, 6.785, 16.219], [5.366, 4.458, 14.458], [7.581, 5.758, 17.737], [2.436, 3.034, 13.304], [9.302, 2.779, 15.651], [8.948, 3.141, 20.226], [4.7, 2.213, 19.669], [10.267, 3.894, 16.031], [9.546, 5.225, 16.067], [6.202, 3.182, 14.415], [0.752, 9.856, 14.683], [1.895, 8.079, 16.356], [3.875, 7.755, 21.275]]}, "structure_after_r2SCAN": {"cell_angstrom": [10.5, 10.5, 30.0], "elements": "O Si O O O O O O O O O O O Si Si Si O O Si Si O O O O Si Si O Si Si O Si O Si O O O O Si O Si Si O O O Si O O O O O Si O O O O O O O Si O Si O Si O O Si Si Si Si O O O O Hf O O O Hf O O O Hf O O Hf O O Hf Hf O O Hf O O O O Hf O O O O Hf Hf O Hf O Hf Hf O Hf O O O Hf O O Hf O O Hf O O O Hf Hf O Hf O O O O Hf Hf O O Hf O O O O O Hf O O O O O P O O O Dy O O P O O P P O Dy O P O P O O O O O", "tags": "10011000111011110011001000001110011011000111110101101001111000011100110012112122211122112221111112212122222121121222112122112111221221122111222111111111111111111111111111", "positions_angstrom": [[7.263, 8.009, 11.713], [8.002, 7.991, 6.038], [7.133, 3.147, 7.409], [7.863, 6.548, 9.418], [0.804, 5.248, 10.095], [8.863, 3.274, 5.501], [6.727, 7.056, 5.651], [1.797, 2.548, 8.488], [0.458, 7.282, 13.997], [0.568, 3.48, 17.233], [1.944, 7.577, 10.021], [3.029, 1.208, 6.574], [9.162, 8.843, 13.248], [8.522, 7.469, 12.629], [10.325, 5.416, 11.385], [10.293, 8.675, 14.414], [7.755, 9.486, 5.376], [6.931, 1.698, 5.152], [4.679, 4.709, 11.506], [2.473, 8.498, 11.226], [6.109, 5.636, 7.784], [7.339, 0.576, 7.512], [10.1, 2.652, 10.35], [2.779, 5.827, 8.39], [5.842, 5.8, 6.197], [6.678, 1.872, 8.279], [9.803, 2.257, 7.957], [6.895, 0.259, 5.954], [4.837, 9.021, 9.453], [3.974, 4.044, 14.832], [1.722, 6.575, 13.399], [10.271, 7.116, 8.169], [10.006, 3.238, 6.638], [1.354, 9.524, 11.7], [4.147, 3.262, 11.852], [5.298, 10.439, 5.956], [5.858, 5.088, 10.41], [8.569, 3.025, 10.722], [10.113, 4.796, 7.084], [2.876, 5.554, 6.79], [8.895, 7.682, 8.827], [7.417, 2.359, 9.722], [8.935, 4.554, 11.189], [6.264, 9.711, 9.813], [7.518, 9.274, 10.739], [1.76, 1.646, 11.902], [8.03, 8.326, 7.623], [3.38, 5.532, 10.923], [1.516, 6.285, 6.205], [9.695, 6.877, 11.622], [0.82, 0.496, 11.399], [4.183, 9.732, 8.121], [7.626, 0.094, 11.677], [0.881, 2.665, 5.989], [4.234, 6.1, 6.066], [8.881, 8.931, 9.896], [2.661, 7.523, 12.493], [3.836, 9.21, 10.718], [2.246, 5.996, 9.873], [3.01, 3.944, 6.596], [10.464, 6.344, 6.745], [6.355, 4.455, 5.382], [4.367, 0.51, 7.159], [1.045, 5.252, 12.589], [0.625, 0.512, 9.754], [6.267, 6.194, 9.281], [2.219, 2.569, 6.908], [7.271, 3.165, 5.796], [0.395, 1.979, 9.114], [5.223, 7.453, 9.318], [9.401, 7.14, 5.739], [5.075, 1.674, 8.062], [7.366, 10.034, 20.694], [9.266, 9.861, 24.239], [4.071, 10.313, 20.814], [0.524, 8.286, 20.925], [5.766, 8.397, 22.845], [7.242, 6.046, 19.418], [2.266, 0.62, 22.659], [2.267, 3.146, 22.847], [7.517, 0.654, 24.614], [5.139, 8.589, 17.474], [4.269, 3.729, 17.596], [8.836, 7.956, 18.844], [7.515, 7.279, 23.135], [4.015, 5.905, 24.606], [9.452, 8.259, 15.76], [2.022, 10.5, 16.041], [2.267, 9.862, 24.24], [4.017, 8.713, 24.666], [9.264, 0.615, 22.656], [3.677, 0.486, 18.879], [5.846, 4.505, 19.42], [7.817, 0.372, 17.215], [7.0, 8.274, 16.602], [7.558, 7.46, 21.014], [7.407, 0.908, 19.188], [4.017, 0.655, 24.61], [2.267, 8.395, 22.848], [9.395, 10.483, 19.291], [5.767, 5.871, 22.654], [2.439, 8.985, 20.712], [4.016, 2.03, 23.139], [9.266, 3.14, 22.85], [5.766, 4.614, 24.235], [7.513, 3.465, 24.665], [4.015, 7.281, 23.137], [2.583, 3.452, 16.502], [7.515, 8.713, 24.662], [7.832, 6.544, 15.826], [5.837, 7.572, 19.086], [0.518, 3.462, 24.665], [3.928, 10.235, 16.8], [5.767, 9.864, 24.239], [9.268, 8.392, 22.847], [0.514, 5.903, 24.615], [9.098, 8.851, 20.65], [5.696, 10.229, 18.795], [9.27, 5.864, 22.654], [0.446, 1.403, 18.707], [2.261, 5.869, 22.656], [4.017, 3.464, 24.665], [10.443, 2.654, 20.459], [9.007, 9.305, 17.402], [0.516, 7.275, 23.14], [7.855, 2.316, 20.732], [5.598, 8.92, 20.665], [1.727, 0.31, 19.763], [0.517, 8.712, 24.666], [7.516, 5.906, 24.606], [2.487, 1.775, 15.156], [2.266, 4.613, 24.238], [7.515, 2.027, 23.14], [8.718, 4.602, 20.042], [8.962, 2.456, 18.609], [0.517, 2.027, 23.139], [5.766, 3.147, 22.844], [2.321, 5.589, 16.904], [6.421, 2.518, 17.913], [2.321, 1.707, 17.738], [5.769, 0.621, 22.658], [9.266, 4.612, 24.239], [0.514, 0.652, 24.61], [0.298, 10.524, 17.155], [1.08, 4.005, 14.964], [5.262, 5.224, 12.998], [2.741, 6.309, 14.62], [5.293, 3.313, 18.652], [4.213, 7.174, 16.426], [8.206, 2.388, 12.193], [8.076, 6.495, 13.788], [7.455, 2.079, 15.81], [8.092, 0.781, 14.08], [6.086, 5.491, 15.325], [8.477, 0.928, 12.65], [9.935, 0.642, 12.292], [3.348, 8.899, 18.844], [2.74, 6.83, 16.131], [5.411, 4.487, 14.401], [7.599, 5.709, 17.593], [2.47, 3.048, 13.245], [9.339, 2.941, 15.507], [9.018, 3.128, 20.046], [4.661, 2.259, 19.586], [10.343, 4.01, 15.924], [9.673, 5.361, 15.981], [6.251, 3.216, 14.362], [0.809, 9.899, 14.552], [1.946, 8.12, 16.246], [3.978, 7.716, 21.1]]}, "notes_on_the_results": {"known_limit": "Where our DFT code holds a lanthanide's 4f shell in the core, it uses pslibrary's PAW files with an added f projector. That projector was set by agreement with VASP, so a repeat in VASP isn't wholly independent. "}, "run_times": ["melt and quench of 2 cells with the learned potential PET-MAD, 64 runs (170 atoms): 3,767 to 6,128 s each on 4 vCPUs (AMD EPYC).", "r²SCAN relaxation in our DFT code, 128 runs (170 atoms): 126 to 942 s each on 16 vCPUs (AMD EPYC, Intel Xeon).", "HSE06 single point in our DFT code, 4 runs (170 atoms): 458 to 932 s each on 16 vCPUs (AMD EPYC, Intel Xeon)."]}